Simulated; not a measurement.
{"formula": "Ti2Ag", "space_group": "I4/mmm", "property": "relaxed structure and ground state", "method": {"name": "rev-vdW-DF2", "program": "VASP 6.6.1", "in_general": "The crystal is relaxed with density functional theory in VASP, a plane-wave PAW code, using rev-vdW-DF2, a nonlocal van der Waals functional, with spin. DFT starts from a learned potential's guess (PET-MAD or PET-OMat) where that lies near the starting structure, and from the starting structure too where the guess goes far. A few collinear magnetic orders are tried wherever a moment survives, and the relaxation keeps the starting symmetry unless such an order lowers it. All this is at 0 K, for perfectly ordered crystals, without zero-point energy, spin–orbit coupling or a Hubbard U. VASP gives the energies, forces and stresses, and our own optimiser moves the atoms and the cell, with the stress corrected for the finite cutoff."}, "values": {"volume_Å3_per_atom": 16.92, "density_g_per_cm3": 6.66, "formation_energy_eV_per_atom": -0.07, "band_gap_eV": 0.0, "magnetic_order": "none"}, "structure": {"cell": {"a": 2.915, "c": 11.945}, "sites": [["Ti", "4e", 0, 0, 0.328], ["Ag", "2a", 0, 0, 0]], "relaxed_in": "rev-vdW-DF2", "starting_structure": "a calculated one from the Materials Project", "before_relaxation": {"space_group": "I4/mmm", "cell": {"a": 2.945, "c": 11.824}, "sites": [["Ti", "4e", 0, 0, 0.3285], ["Ag", "2a", 0, 0, 0]]}}, "notes_on_the_results": {"notes": ["Relaxed Ti₂Ag: space group I4/mmm, 3 atoms in the primitive cell, 16.92 Å³ per atom, 6.66 g/cm³", "Neighbours: Ti has 8 Ti (4 at 2.78 and 4 at 2.92 Å) and 4 Ag at 2.91 Å [cuboctahedron]. Ag has 8 Ti at 2.91 Å and 4 Ag at 2.92 Å [cuboctahedron].", "Formation energy: −0.070 eV per atom, from ω-Ti (space group P6/mmm; rev-vdW-DF2 puts this form 11 meV per atom lower than hcp Ti) and fcc Ag (space group Fm-3m).", "Magnetism: no moments. No lower state came from starting with parallel spins.", "Band gap (rev-vdW-DF2): none, so it is a metal. The density of states at the Fermi level, averaged over about 0.1 eV, is 0.73 per eV per atom."]}, "run_times": {"this_calculation": ["VASP, rev-vdW-DF2 single point, 3 runs (3 atoms, light settings): from 23 s (512 k-points) to 38 s (512 k-points, spin-polarised) on 16 vCPUs (AMD EPYC), summing to 88 s.", "The learned potential PET-OMat, finite-difference Hessian to precondition DFT's relaxation, 2 runs (3 atoms): 11 to 13 s each on 4 vCPUs (Intel Xeon).", "VASP, rev-vdW-DF2 relaxation, 2 runs (3 atoms): 99 s (400 k-points, 3 steps) and 3.8 min (2,352 k-points, 4 steps) on 16 vCPUs (AMD EPYC).", "VASP, rev-vdW-DF2 single point with band energies (3 atoms, 1,125 k-points, bands at 184 k-points): 64 s on 16 vCPUs (AMD EPYC).", "Together these used 2.2 vCPU-hours."]}}